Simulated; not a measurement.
{"formula": "MgZrCo2", "space_group": "P4/mmm", "property": "electric field gradients and quadrupole couplings", "method": {"name": "r²SCAN", "program": "dft", "known_error": "In our tests on 74 crystals, none a known magnet or with a U, 83 quadrupole couplings lay typically 10% from the measured ones, but small ones can be far off, and in four salts with nearly degenerate d orbitals Fe's Mössbauer splittings were mostly 1.6 to 3 times too large."}, "notes": ["The gradients are for atoms at rest. Vzz is the tensor's principal value of largest size. A coupling is the size of eQVzz/h, for the isotope's tabulated quadrupole moment Q (Stone, IAEA, INDC(NDS)-0833, 2021).", "The gradients are those of the magnetic state, whose order, uneven filling of the orbitals or slight distortion can give a site a gradient or an asymmetry that the structure's symmetry forbids. Where it makes a site's atoms differ, the largest is given. An NQR line leaves out the hyperfine field of that order, which would split it.", "The remaining notes are on the crystal's structure and ground state.", "r²SCAN puts the magnetic metals Cr, Fe and Co too low in energy beside many of their compounds, so one that has been made can seem unstable, most of all where that element is among its competing phases.", "r²SCAN can give a metal moments that are too large, or that the real one lacks, and can choose the wrong order."], "caution": "Some of these results are doubtful; see the notes after them.", "values": {"sites": {"Mg": {"Vzz_1e21_V_per_m2": -0.24, "asymmetry": 0.0, "isotope": "25Mg", "quadrupole_coupling_size_MHz": 1.18, "highest_NQR_line_MHz": 0.353}, "Zr": {"Vzz_1e21_V_per_m2": 4.8, "asymmetry": 0.0, "isotope": "91Zr", "quadrupole_coupling_size_MHz": 20.4, "highest_NQR_line_MHz": 6.13}, "Co": {"Vzz_1e21_V_per_m2": -1.21, "asymmetry": 0.0, "Vzz_axis": "along c (towards a neighbouring Co)", "isotope": "59Co", "quadrupole_coupling_size_MHz": 12.3, "highest_NQR_line_MHz": 2.63}}}, "structure": {"cell": {"a": 3.179, "c": 6.132}, "sites": [["Mg", "1a", 0, 0, 0], ["Zr", "1b", 0, 0, 0.5], ["Co", "2h", 0.5, 0.5, 0.2591]], "relaxed_in": "r²SCAN", "starting_structure": "a guess, made by putting other elements into a known structure and scaling its cell"}, "ground_state": {"method": "r²SCAN", "program": "dft", "energy_above_hull_meV_per_atom": 74, "magnetic_order": "antiferromagnetic"}, "notes_on_the_results": {"notes": ["By Löwdin's projections, Co's d orbitals hold 7.92 electrons, and dxy + dx²−y² − (dxz + dyz)/2 − dz² is +0.02, with z along the axis of Vzz. These counts move charge from anions to cations, so they compare only between sites with like neighbours, and to about 0.03 electron. A positive imbalance makes Vzz more positive, but uneven p orbitals, which aren't counted, often outweigh it.", "At Mg and Zr, a coarser mesh of k-points may change the gradient by up to a quarter, or by 0.04 × 10²¹ V/m² where it is small.", "The remaining notes are on the crystal's structure and ground state.", "Another structure of this formula, one built by analogy with a form of ZrCo₂Zn, in space group Fm-3m, lies 17 meV per atom below the crystal."]}, "run_times": {"this_property": ["r²SCAN single point with electric field gradients, 2 runs (4 atoms, spin-polarised): 47 s (6,084 k-points) and 1.8 min (16,250 k-points) on 16 vCPUs (AMD EPYC).", "r²SCAN single point (4 atoms, 3,388 k-points, spin-polarised): 1.8 min on 4 vCPUs (AMD EPYC).", "Together these used 49 vCPU-minutes."]}}